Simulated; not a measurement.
{"material": "amorphous Ti₇₀B₃₀", "family": "amorphous metals", "design": {"base": "Ti", "second": "B", "second_percent": 30, "third": null, "third_percent": 0, "fourth": null, "fourth_percent": 0}, "nominal_atomic_percent": {"B": 30.0, "Ti": 70.0}, "method": "One cell of this glass, which learned potentials quenched from the melt and DFT then relaxed. One cell's values scatter about the glass's. So fast a quench leaves more disorder than a real glass has, and the composition may really crystallise or unmix. VASP then calculated the cells in r²SCAN at one k-point, without spin. A cell counts as relaxed if no force is over 0.15 eV/Å. A learned potential proposes how the ions follow a strain, and directions in which it slides are pinned. That can leave one cell's modulus a fifth too high. The moduli are Voigt's averages, an upper bound. Neighbours are counted within the mean of their solid-angle shells (but within 0.4 Å of the sum of their covalent radii for a pair of B or P with B, Si, P or Ge), and their means are over the atoms. The mean bond length is over all those pairs. The check against measurements used each kind of bond's median instead, and not this mean. The formation energy is from the elements' crystals and molecules, whose runs had their own cutoff and k-meshes, with no correction.", "check_against_measurements": {"summary": "Against measurements on amorphous metals, this method's mean error, and its root-mean-square error in a change, were: density 3% high and 9% (31 cases); Young's modulus 9% low and 17% (58 cases, and 2 with no value). Over amorphous materials of all sorts, they were 1% high and 2% for 50 bond lengths, and 1% high and 13% for 53 coordination numbers. No formation energy or thermal conductivity was compared. Magnetisations were compared almost only for alloys rich in Fe, Co and Ni. The spins start parallel, so a dilute alloy can keep a moment here and really be no ferromagnet, as Co₄₅Y₅₅ did, with 0.12 T.", "properties": {"density": {"bar": "missed, with an error in a change of 9%, against a bar of 5.5% and 80% for predicting no change", "least_change_taken_as_resolved": "10%"}, "Young's modulus": {"bar": "missed, with an error in a change of 17% (20% among films), against a bar of 11% and 81% for predicting no change", "least_change_taken_as_resolved": "22%"}}}, "atoms_in_the_cell": {"B": 30, "Ti": 70}, "density_g_per_cm3": 4.481, "youngs_modulus_gpa": null, "mean_coordination": 11.58, "mean_bond_length_angstrom": 2.687, "formation_energy_ev_per_atom": -0.28, "bulk_modulus_gpa": null, "shear_modulus_gpa": null, "failures": [], "structure_from_the_learned_potential": {"cubic_cell_side_angstrom": 11.082, "positions_angstrom": {"B": [[5.659, 5.988, 3.974], [6.386, 8.882, 7.651], [1.207, 8.774, 0.669], [6.067, 9.492, 1.382], [1.44, 7.304, 4.717], [8.714, 8.042, 0.471], [5.64, 2.755, 3.897], [3.311, 9.18, 9.381], [6.735, 6.167, 9.655], [6.357, 2.011, 2.428], [1.876, 9.7, 10.358], [3.127, 4.564, 3.069], [4.098, 2.45, 10.788], [0.117, 2.764, 4.393], [3.053, 5.546, 9.454], [0.514, 4.734, 0.999], [3.629, 6.437, 10.935], [6.092, 10.103, 2.969], [2.773, 1.913, 0.749], [3.112, 10.504, 2.725], [7.704, 9.449, 0.52], [6.562, 6.646, 2.698], [3.975, 2.923, 6.91], [7.991, 4.976, 6.364], [1.451, 2.455, 5.405], [8.214, 0.196, 6.078], [9.925, 4.605, 0.423], [4.816, 4.449, 3.667], [3.064, 1.205, 2.475], [2.338, 3.489, 6.597]], "Ti": [[6.941, 4.282, 2.893], [10.493, 1.043, 5.729], [1.403, 8.982, 2.966], [3.517, 2.941, 4.69], [8.359, 2.358, 7.057], [4.705, 0.326, 1.224], [9.426, 10.147, 4.23], [10.401, 4.423, 2.775], [0.486, 9.201, 5.629], [7.691, 1.617, 4.291], [9.008, 6.364, 10.05], [6.501, 9.938, 5.242], [2.606, 1.133, 6.845], [7.504, 4.571, 0.084], [4.98, 4.629, 10.325], [5.649, 1.462, 6.146], [0.336, 2.589, 0.304], [9.26, 3.912, 4.988], [6.076, 4.286, 5.621], [7.795, 6.558, 4.658], [1.582, 0.479, 4.114], [6.503, 2.079, 11.049], [0.41, 4.808, 9.804], [8.695, 2.617, 1.425], [4.898, 8.287, 3.16], [3.208, 9.404, 5.079], [10.666, 7.588, 8.19], [0.482, 0.847, 9.454], [4.598, 5.841, 1.848], [7.363, 6.751, 7.551], [5.304, 7.532, 6.014], [10.355, 6.499, 5.954], [1.496, 9.858, 8.071], [5.125, 2.069, 8.646], [6.901, 4.213, 8.424], [1.796, 7.417, 9.941], [10.302, 1.264, 2.871], [2.627, 3.202, 8.945], [10.464, 7.289, 3.636], [7.568, 0.183, 1.922], [0.212, 3.001, 7.363], [9.786, 10.888, 7.951], [1.221, 4.797, 4.827], [9.267, 2.892, 9.675], [9.524, 4.87, 7.857], [4.826, 7.425, 9.107], [1.54, 11.077, 1.12], [3.495, 6.193, 4.652], [3.615, 8.795, 0.61], [8.857, 0.342, 10.544], [10.01, 9.74, 1.536], [7.759, 8.575, 2.718], [3.27, 0.396, 9.883], [10.631, 9.232, 10.124], [6.418, 7.4, 0.434], [1.939, 6.411, 2.242], [4.141, 5.089, 7.397], [8.577, 6.155, 1.873], [4.487, 10.061, 7.505], [7.106, 0.062, 8.063], [5.77, 10.071, 10.236], [1.44, 5.493, 7.587], [1.591, 2.939, 2.625], [10.827, 6.965, 0.896], [8.668, 8.895, 6.512], [7.875, 8.741, 9.377], [2.615, 4.413, 0.432], [2.638, 7.671, 7.027], [4.477, 3.04, 1.892], [4.793, 0.606, 3.859]]}}, "structure_relaxed_by_dft": {"cubic_cell_side_angstrom": 11.085, "positions_angstrom": {"B": [[5.712, 5.96, 3.89], [6.359, 8.845, 7.609], [1.096, 8.958, 0.596], [6.015, 9.48, 1.342], [1.485, 7.284, 4.779], [8.712, 8.09, 0.419], [5.698, 2.75, 3.891], [3.276, 9.261, 9.349], [6.647, 6.075, 9.602], [6.387, 1.995, 2.439], [1.807, 9.784, 10.314], [3.16, 4.535, 3.108], [4.073, 2.474, 10.84], [0.198, 2.765, 4.43], [3.033, 5.597, 9.492], [0.419, 4.846, 0.992], [3.627, 6.503, 10.92], [6.02, 10.049, 2.942], [2.789, 1.942, 0.805], [3.1, 10.499, 2.741], [7.594, 9.43, 0.495], [6.627, 6.6, 2.582], [4.166, 3.021, 6.98], [8.016, 4.918, 6.391], [1.513, 2.505, 5.495], [8.382, 0.093, 6.03], [9.901, 4.497, 0.391], [4.849, 4.447, 3.641], [3.088, 1.18, 2.485], [2.449, 3.519, 6.695]], "Ti": [[6.977, 4.265, 2.824], [10.579, 1.088, 5.785], [1.24, 9.065, 2.938], [3.591, 2.968, 4.765], [8.422, 2.296, 7.095], [4.713, 0.373, 1.148], [9.585, 10.136, 4.146], [10.482, 4.412, 2.853], [0.471, 9.16, 5.701], [7.745, 1.524, 4.329], [8.987, 6.361, 10.087], [6.542, 9.93, 5.15], [2.753, 1.241, 6.926], [7.457, 4.604, 0.078], [4.943, 4.665, 10.397], [5.691, 1.528, 6.124], [0.438, 2.676, 0.247], [9.261, 3.802, 5.009], [6.073, 4.353, 5.563], [7.841, 6.473, 4.594], [1.708, 0.486, 4.229], [6.485, 2.217, 0.031], [0.429, 4.888, 9.807], [8.783, 2.557, 1.358], [4.946, 8.164, 3.12], [3.184, 9.208, 4.986], [10.587, 7.495, 8.172], [0.259, 0.749, 9.751], [4.564, 5.853, 1.823], [7.429, 6.755, 7.559], [5.363, 7.498, 5.963], [10.332, 6.432, 5.981], [1.497, 10.008, 8.023], [5.123, 1.789, 8.746], [6.71, 4.144, 8.354], [1.782, 7.478, 9.959], [10.392, 1.293, 2.906], [2.771, 3.277, 8.995], [10.491, 7.347, 3.693], [7.539, 0.158, 1.976], [0.34, 2.901, 7.583], [9.75, 10.907, 7.938], [1.252, 4.776, 4.941], [9.234, 2.897, 9.716], [9.498, 4.829, 7.935], [4.812, 7.473, 9.074], [1.529, 0.056, 1.17], [3.579, 6.121, 4.709], [3.508, 8.862, 0.62], [8.392, 0.303, 10.387], [9.881, 9.907, 1.317], [7.777, 8.57, 2.654], [3.132, 0.475, 9.907], [10.618, 9.228, 9.999], [6.396, 7.395, 0.342], [1.753, 6.258, 2.56], [4.15, 5.249, 7.395], [8.694, 6.101, 1.787], [4.438, 10.092, 7.428], [7.085, 11.073, 7.903], [5.675, 10.038, 10.141], [1.457, 5.492, 7.629], [1.645, 2.897, 2.67], [10.829, 7.169, 0.92], [8.694, 8.808, 6.405], [7.91, 8.775, 9.354], [2.571, 4.465, 0.473], [2.634, 7.654, 6.998], [4.487, 3.035, 1.918], [4.828, 0.609, 3.846]]}}, "notes_on_the_results": {"why_null": "Values of youngs_modulus_gpa, bulk_modulus_gpa and shear_modulus_gpa that aren't known to be sound are left out."}, "run_times": ["melt and quench on the learned potential PET-MAD-S 1.6, 6 runs (100 atoms): 3,387 to 7,346 s each on 4 vCPUs (AMD EPYC, Intel Xeon).", "r²SCAN relaxation in VASP, 6 runs (100 atoms): 771 to 2,061 s each on 16 vCPUs (AMD EPYC, Intel Xeon).", "r²SCAN elastic constants in VASP, 6 runs (100 atoms): 1,174 to 2,127 s each on 16 vCPUs (AMD EPYC, Intel Xeon)."]}